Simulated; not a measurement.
{"formula": "CdSnSbP", "space_group": "Cc", "property": "point defect", "of": {"defect": "In on Cd's site"}, "method": {"name": "HSE06 supercell at one k-point, with the atoms held where r²SCAN+rVV10 left them after a search in PBEsol, and corrected for its size", "program": "VASP 6.6.1, with our DFT code for the band gap and the permittivities, and pydefect 0.10.1 for the correction", "known_error": "Twenty donors' levels were 0.13 eV from measured ones on average, but the eight deeper than 0.1 eV were 0.3 off and the worst 1.2."}, "notes": ["A shallow level's depth isn't the hybrid's own, since the model takes its mass and permittivity from the study in r²SCAN."], "caution": "Some of these results are doubtful; see the notes after them.", "structure": {"cell": {"a": 8.801, "b": 8.81, "c": 7.432, "beta": 125.24}, "sites": [["Cd", "4a", 0, 0.1485, 0], ["Sn", "4a", 0.0355, 0.3877, 0.5012], ["Sb", "4a", 0.1457, 0.121, 0.7504], ["P", "4a", 0.1446, 0.3806, 0.251]], "relaxed_in": "r²SCAN+rVV10", "starting_structure": "a calculated one from the Open Quantum Materials Database"}, "values": {"host_band_gap_eV": 0.59, "stable_charges": [1, 0], "transition_levels": [{"charges": "+1/0", "above_valence_band_eV": 0.59, "below_conduction_band_eV": 0.0, "kind": "shallow donor"}]}, "ground_state": {"method": "r²SCAN+rVV10", "program": "our DFT code", "energy_above_hull_meV_per_atom": 20, "magnetic_order": "none"}, "notes_on_the_results": {"notes": ["Charges from +1 to −3 were calculated, in a supercell of 48 atoms whose images lie 11.5 Å apart. There, at one mean-value k-point, away from Γ, VASP relaxed 21 defect structures with PBEsol, and then, with r²SCAN+rVV10, the best at each charge that the defect held. A relaxation stops, often at its first step in the second functional, once it is predicted to gain under 4 meV more in the first or 8 meV in the second, and that gain is counted. One that runs out of steps may have up to 50 meV left. The size correction (after Kumagai and Oba) uses a static permittivity of 13.7 to 14.7 by axis, from our DFT code's perturbation theory with r²SCAN. That functional gives this crystal a direct gap of only 0.31 eV, so the permittivity is a rough one, from a coarse k-mesh that avoids the points of high symmetry.", "VASP then ran HSE06 on two of the defect's structures and on the perfect cell, with the atoms held. Those are the states that were stable in r²SCAN or might become so, and the hybrid hasn't tested any other charge. The valence-band top is the perfect cell's highest level, moved by r²SCAN's step from its k-point to the true top, and the gap of 0.6 eV is HSE06's by our DFT code. These values leave out spin–orbit coupling, which narrows the ground state's gap by 0.07 eV.", "As the Fermi level rises through the gap, the defect's charge goes from +1 to 0. (+1/0) is shallow: no deeper state of its electron was found, and a hydrogen-like model with a calculated band mass of 0.066 free-electron masses binds it by under 0.01 eV. No negative state was found to be stable in the gap.", "Counting from the valence-band top, the study from r²SCAN+rVV10's energies, in the same gap, has (+1/0) shallow, under 0.01 eV from the conduction-band bottom by a hydrogen-like model.", "At a charge of +1, it has 2 P at 2.58 Å and 2 Sb at 2.82 Å, where Cd had 2 P at 2.56 Å and 2 Sb at 2.82 Å.", "At a charge of −3 at least one starting structure didn't settle, or rearranged the whole cell, and is left out.", "With so narrow a gap in r²SCAN the bands are far from parabolic, so the band mass is rough, and so is a shallow level's depth. Only the nearest neighbours are listed, so longer bonds may be left out.", "The remaining notes are on the crystal's structure and ground state.", "In r²SCAN+rVV10, a gap as narrow as this crystal's is often half the real one, or less."]}, "run_times": {"this_property": ["Our DFT code, r²SCAN single point, 2 runs (8 atoms): 9 s (36 k-points) and 16 s (180 k-points) on 4 vCPUs (Intel Xeon 6975P-C).", "Our DFT code, r²SCAN single point with band energies, 5 runs (8 atoms): from 8 s (100 k-points, bands at 1 k-point) to 52 s (100 k-points, bands at 177 k-points) on 4 vCPUs, summing to 1.8 min.", "Our DFT code, HSE06 single point with band energies (8 atoms, 75 k-points, bands at 4 k-points): 2.3 min on 16 vCPUs (AMD EPYC).", "Our DFT code, r²SCAN DFPT permittivity and Born charges with their ground state (8 atoms, 32 k-points): 2.9 min on 4 vCPUs (AMD EPYC 9R45).", "Our DFT code, r²SCAN DFPT Γ-point phonons with their ground state (8 atoms, 32 k-points): 21 min on 4 vCPUs (AMD EPYC 9R45).", "pydefect, finite-size charge corrections, 25 runs: 2 to 3 s each on 4 vCPUs, summing to 68 s.", "Its runs, timed or not, include those on the perfect crystal, and the semilocal search for the defect's structures."]}}